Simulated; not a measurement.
{"series": "Ions by the loss of CO from MnCl(CO)ₙ, in the gas", "what_changes": "the number of CO ligands, n", "about": "These values are gathered from the members' own records, and the series may have further members that aren't given here. A pair of members is compared in the methods that have both. The methods disagree on it if two put it in opposite orders, each by more than any stated margin, and it's otherwise too close to tell if one is within that margin. Signs are counted likewise. A percentage is null where the mean size is within the margin. Agreement between methods doesn't show that they're right.", "quantities": [{"quantity": "the threshold at 0 K of dissociative ionisation, in eV", "methods_and_checks": ["A threshold is the least energy that an electron has to bring for the parts at rest, with no barrier or resonance calculated, and a negative one means that the step gives out energy. Single points in PySCF, in a triple-zeta basis with diffuse functions (quadruple zeta for CCSD(T)), on ωB97X-D3(BJ) structures, with a shared spin–orbit shift and, unless the value is vertical, zero-point energy. A member may never have been made. Each ion has the lowest form that any start reached. Other isomers weren't searched for, and may lie lower. The check that follows covers only the members that are marked as within it. On 16 measured thresholds of dissociative ionisation (of halomethanes, three hydrides and three carbonyls), ωB97M-V is off by a mean of 0.25 eV (2.1%), which passes the limit of 3% that was set beforehand, as do its trends."], "members": [{"member": "e⁻ + MnCl(CO) → MnCl⁺ + CO + 2 e⁻", "note": "In the reference determinant of CCSD(T), MnCl(CO) is a mixture of spins (⟨S²⟩ is 6.62, against 6.00 for a pure quintet), which makes CCSD(T) and B2GP-PLYP-D3(BJ) less sure.", "ωB97M-V": 8.36, "PBE0-D3(BJ)": 8.61, "r²SCAN-D4": 8.89, "B2GP-PLYP-D3(BJ)": 8.14, "CCSD(T)": 8.27}, {"member": "e⁻ + MnCl(CO)2 → MnCl(CO)⁺ + CO + 2 e⁻", "note": "In the reference determinant of B2GP-PLYP-D3(BJ), MnCl(CO)2 is a mixture of spins (⟨S²⟩ is 6.59, against 6.00 for a pure quintet), which makes B2GP-PLYP-D3(BJ) less sure.", "ωB97M-V": 7.73, "PBE0-D3(BJ)": 8.01, "r²SCAN-D4": 8.34, "B2GP-PLYP-D3(BJ)": 7.51, "CCSD(T)": 7.59}, {"member": "e⁻ + MnCl(CO)3 → MnCl(CO)2⁺ + CO + 2 e⁻", "note": "ωB97M-V is 0.52 eV from CCSD(T) for this value, so the main value is unsure. CCSD(T) is unsure, since its triples move it by 1.62 eV for this value.", "ωB97M-V": 7.51, "PBE0-D3(BJ)": 7.95, "r²SCAN-D4": 9.17, "B2GP-PLYP-D3(BJ)": 8.47, "CCSD(T)": 8.03}, {"member": "e⁻ + MnCl(CO)4 → MnCl(CO)3⁺ + CO + 2 e⁻", "note": "ωB97M-V lies 0.59 eV outside the other functionals' range for this value, so the main value is unsure. In smaller compounds of transition metals where it did so, CCSD(T) usually lay towards the others.", "ωB97M-V": 7.64, "PBE0-D3(BJ)": 8.24, "r²SCAN-D4": 9.47, "B2GP-PLYP-D3(BJ)": 8.88}, {"member": "e⁻ + MnCl(CO)5 → MnCl(CO)4⁺ + CO + 2 e⁻", "note": "ωB97M-V lies 0.71 eV outside the other functionals' range for this value, so the main value is unsure. In smaller compounds of transition metals where it did so, CCSD(T) usually lay towards the others.", "ωB97M-V": 8.33, "PBE0-D3(BJ)": 9.04, "r²SCAN-D4": 10.39, "B2GP-PLYP-D3(BJ)": 9.78}], "agreement": {"margin": 0.05, "all methods": {"on_each_member's_sign": {"agree": 5, "disagree": 0}, "on_each_pair's_order": {"agree": 5, "disagree": 4, "too_close_to_tell": 1}}, "PBE0-D3(BJ) against ωB97M-V": {"on_each_member's_sign": {"agree": 5, "disagree": 0}, "on_each_pair's_order": {"agree": 8, "disagree": 1, "too_close_to_tell": 1}, "mean_difference": 0.456, "mean_absolute_difference_as_percent_of_the_mean_size": 5.8, "mean_absolute_difference_in_changes_between_members_as_percent_of_their_mean_size": 51.9}, "r²SCAN-D4 against ωB97M-V": {"on_each_member's_sign": {"agree": 5, "disagree": 0}, "on_each_pair's_order": {"agree": 5, "disagree": 4, "too_close_to_tell": 1}, "mean_difference": 1.34, "mean_absolute_difference_as_percent_of_the_mean_size": 16.9, "mean_absolute_difference_in_changes_between_members_as_percent_of_their_mean_size": 179.1}, "B2GP-PLYP-D3(BJ) against ωB97M-V": {"on_each_member's_sign": {"agree": 5, "disagree": 0}, "on_each_pair's_order": {"agree": 5, "disagree": 4, "too_close_to_tell": 1}, "mean_difference": 0.642, "mean_absolute_difference_as_percent_of_the_mean_size": 10.3, "mean_absolute_difference_in_changes_between_members_as_percent_of_their_mean_size": 200.8}, "CCSD(T) against ωB97M-V": {"on_each_member's_sign": {"agree": 3, "disagree": 0}, "on_each_pair's_order": {"agree": 2, "disagree": 1}, "mean_difference": 0.0967, "mean_absolute_difference_as_percent_of_the_mean_size": 3.2, "mean_absolute_difference_in_changes_between_members_as_percent_of_their_mean_size": 77.6}}}, {"quantity": "the threshold at 0 K of dissociative attachment, with the electron on what remains, in eV"}]}